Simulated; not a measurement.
{"formula": "Sr6ZrO8", "space_group": "Fm-3m", "property": "electronic permittivity and Born charges", "method": {"name": "HSE06 perturbation theory, with the ions held, on the structure from r²SCAN", "program": "dft", "known_error": "In our tests of HSE06 on 19 crystals without moments, the electronic permittivity was typically 2% from the measured one, and at worst 35% too low."}, "notes": ["The indices and the reflectance, at normal incidence, hold well below the gap and above the vibrations, and the polarisability is by Clausius and Mossotti's relation.", "Tensors have x along a and y in the plane of a and b, and a Born tensor is that of the atom at its site's listed position, with a row for each direction of the field. An element's sites are numbered in the structure's order.", "The structure's stability wasn't tested in HSE06.", "The remaining notes are on the crystal's structure and ground state.", "The gap in r²SCAN is typically 20 to 30% too narrow, by our tests."], "values": {"electronic_permittivity": 3.23, "refractive_index": 1.8, "principal_refractive_indices": [1.796, 1.796, 1.796], "birefringence": 0.0, "reflectance_below_the_gap": 0.081, "electronic_polarisability_Å3_per_formula_unit": 26.5, "electronic_permittivity_tensor": [[3.23, 0, 0], [0, 3.23, 0], [0, 0, 3.23]], "born_charges_e": [{"site": "Sr", "mean": 2.39, "tensor": [[2.46, 0, 0], [0, 2.36, 0.69], [0, 0.69, 2.36]]}, {"site": "Zr", "mean": 4.45}, {"site": "O1", "mean": -2.35}, {"site": "O2", "mean": -2.35, "tensor": [[-2.73, 0, 0], [0, -2.17, 0], [0, 0, -2.17]]}]}, "structure": {"cell": {"a": 10.145}, "sites": [["Sr", "24d", 0, 0.25, 0.25], ["Zr", "4a", 0, 0, 0], ["O", "8c", 0.25, 0.25, 0.25], ["O", "24e", 0.211, 0, 0]], "relaxed_in": "r²SCAN", "starting_structure": "a calculated one from the Alexandria database"}, "ground_state": {"method": "r²SCAN", "program": "dft", "energy_above_hull_meV_per_atom": 19, "magnetic_order": "none"}, "run_times": {"this_property": ["HSE06 single point (15 atoms, 2×2×2 k-mesh): 7 s on 16 vCPUs (AMD EPYC).", "HSE06 DFPT permittivity and Born charges with their ground state (15 atoms, 2×2×2 k-mesh, 2×2×2 k-mesh for the field's response in a reduced basis, 2×2×2 k-mesh for the exact exchange in that response): 3.2 min on 16 vCPUs (AMD EPYC).", "Together these used 53 vCPU-minutes."]}}